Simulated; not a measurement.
{"formula": "MnRh6Cu", "space_group": "P4/mmm", "property": "altermagnetism and spin splitting", "method": {"name": "r²SCAN", "program": "dft", "known_error": "Its classing of a given order agreed with a second analysis for all 137 antiferromagnets in our tests, so it is as sure as the calculated order and structure."}, "notes": ["In the calculated order, spins are opposed in all of the Mn–Mn pairs at 3.78 Å and in none at 5.35 Å. The real crystal's pattern can be another.", "The remaining notes are on the crystal's structure and ground state.", "r²SCAN can give a metal moments that are too large, or that the real one lacks, and can choose the wrong order."], "structure": {"cell": {"a": 3.784, "c": 7.538}, "sites": [["Mn", "1a", 0, 0, 0], ["Rh", "1c", 0.5, 0.5, 0], ["Rh", "1d", 0.5, 0.5, 0.5], ["Rh", "4i", 0, 0.5, 0.2509], ["Cu", "1b", 0, 0, 0.5]], "relaxed_in": "r²SCAN", "starting_structure": "a calculated one from the Alexandria database"}, "values": {"is_altermagnet": false, "largest_spin_moment_within_a_sphere_μB": 3.65}, "ground_state": {"method": "r²SCAN", "program": "dft", "energy_above_hull_meV_per_atom": 61, "magnetic_order": "antiferromagnetic"}, "notes_on_the_results": {"notes": ["It isn't an altermagnet, since a translation takes one spin's atoms to the other's, which makes the two spins' bands the same at every k-point. None of the orders that were searched is one."]}}